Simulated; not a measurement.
{"material": "amorphous SiO₂/largely crystalline HfO₂ with an oxide layer of 50% Be and 50% Ce", "family": "dipole layers between amorphous silica and largely crystalline hafnia", "design": {"dopant": "Be", "codopant": "Ce", "share": 50}, "added_cations_1e14_per_cm2": {"Be": 3.63, "Ce": 3.63}, "method": "Learned potentials made this structure. NEP89 quenched the two films, and PET-MAD relaxed them, and then, with every mass set to 25 u, melted the middle of the stack at 5000 K, held it at 3200 K for 4.5 ps, cooled it to 1400 K in 9 ps and then to 100 K, and relaxed it. r²SCAN at 500 eV (PAW, Γ point, dipole correction) then relaxed it for up to 12 steps, towards 0.12 eV/Å. Atoms tagged 0 stayed where the potentials put them, and those tagged 2 moved as one body. The undoped stacks' and crystalline oxides' values were calculated beforehand in the DFT code, with the same PAW files. A threshold shift is the vacuum step of a blank, which is the same stack with a layer of HfO₂, less this stack's.", "check_against_measurements": "This method missed its check: for six elements, differences between mean shifts were 0.32 V off, where 0.25 was allowed and predicting no change gives 0.44. That supports a large change's direction, and not its size. The other quantities are unchecked. No measured shift was compared for Be. No measured shift was compared for Ce.", "limits": "There is no silicon channel, gate metal or fixed charge, and the layer was put at the interface by hand. The potentials have no explicit long-range electrostatics. PET-MAD's energies favour large dipoles more than r²SCAN's do, so it probably exaggerates differences between layers. The slab's free faces can set its gap. The melt's height is fixed by an assumed volume for each oxide, which the added thickness mostly repeats.", "note": "This is one small glass. Its step scatters from glass to glass by 0.6 to 1.2 V, depending on the layer, so only the mean of many is a prediction. A state's shares are as the DFT code divides it among the atoms, and another division would give other shares.", "zero_of_the_shifts": "The blank only adds HfO₂ to HfO₂, which should shift nothing, yet its vacuum step lies 0.26 ± 0.05 V from that of the stack with no layer, for an unknown cause. So the zero of these shifts is unsure by about that much, and those from the blank were mostly more negative than the measured ones.", "threshold_shift_of_all_cells_V": {"mean": -0.338, "standard_error": 0.061, "cells": 125, "mean_from_the_stack_with_no_layer": -0.088}, "r2SCAN": {"vacuum_step_hafnia_less_silica_eV": -1.86, "slab_gap_eV": 1.785, "highest_filled_state_shares": {"O": 0.87, "Si": 0.0, "Hf": 0.02, "Ce": 0.1, "Be": 0.01}, "lowest_empty_state_shares": {"O": 0.03, "Si": 0.0, "Hf": 0.0, "Ce": 0.96, "Be": 0.0}, "threshold_shift_V": 0.216, "largest_force_left_eV_per_angstrom": 0.104, "dopants": {"Be": {"effective_coordination_number": 2.82, "oxygen_bond_angstrom": 1.557, "share_of_its_oxygens_on_Si": 0.45, "share_of_its_oxygens_on_Hf": 0.55}, "Ce": {"effective_coordination_number": 4.94, "oxygen_bond_angstrom": 2.24, "share_of_its_oxygens_on_Si": 0.41, "share_of_its_oxygens_on_Hf": 0.47}}, "Si_O_Si_bridges": 44, "oxygens_on_one_Si": 9, "O_O_bonds": 0}, "structure_from_the_learned_potentials": {"cell_angstrom": [10.5, 10.5, 29.0], "elements": "O O O O O O Si Si Si O O O Si O Si Si Si Si O O O O O Si O O O Si O O Si O O O Si O O O Si O O Si O O O O O Si Si O Si O O O O O Si O O Si O Si O Si Si Si O O Si O O O O Hf Hf O Hf Hf O O Hf O O O Hf O O O O O O O Hf O Hf O O O O O Hf Hf O O O Hf Hf Hf O Hf O Hf O O O Hf O Hf O O O O O Hf O O O O O Hf O O Hf O Hf O O O Hf O O Hf Hf O Ce O Ce O Be O O Ce O O O Be O O Be O Be O Ce O", "tags": "11001100000011010001100001110101101101101100000100001011100001010101011112222112122221212122212121222122211211112112121221211112221211111111221211111111111111111111", "positions_angstrom": [[9.479, 6.206, 12.835], [2.939, 4.875, 10.343], [2.245, 6.961, 6.199], [9.739, 0.756, 5.413], [0.856, 0.964, 11.328], [7.203, 9.967, 10.194], [4.377, 3.445, 6.981], [8.325, 4.834, 6.761], [2.793, 5.748, 7.128], [3.972, 4.904, 6.348], [1.731, 2.239, 9.051], [9.006, 8.667, 5.74], [5.297, 1.221, 12.143], [5.759, 6.706, 12.763], [6.05, 4.673, 8.989], [7.865, 0.245, 11.445], [5.438, 9.182, 6.817], [8.047, 7.608, 6.538], [8.058, 1.578, 7.183], [2.307, 2.881, 11.82], [3.69, 7.192, 11.161], [2.16, 9.079, 7.95], [0.265, 2.458, 6.989], [9.608, 6.411, 8.772], [4.755, 3.789, 8.541], [7.064, 3.889, 9.938], [3.56, 5.15, 12.856], [0.288, 9.929, 11.567], [3.973, 8.956, 6.142], [8.431, 4.154, 12.111], [6.451, 1.424, 7.061], [8.186, 1.764, 11.019], [1.018, 5.22, 12.233], [10.213, 9.863, 7.62], [9.85, 5.004, 11.627], [0.015, 3.556, 10.751], [1.187, 9.284, 5.542], [5.454, 5.939, 9.764], [1.032, 1.135, 15.604], [9.506, 5.06, 7.874], [9.54, 5.952, 10.309], [2.459, 4.544, 11.847], [5.422, 9.258, 8.46], [1.712, 4.614, 7.599], [3.032, 2.526, 6.867], [6.487, 8.022, 6.411], [5.645, 2.652, 6.349], [3.846, 6.17, 9.916], [9.346, 2.083, 6.323], [3.34, 6.514, 8.44], [2.411, 8.58, 6.414], [6.914, 4.845, 7.608], [6.678, 0.348, 12.653], [8.411, 7.38, 8.146], [0.495, 9.352, 10.082], [9.198, 10.045, 11.921], [1.123, 2.397, 10.615], [0.404, 7.352, 8.543], [8.251, 6.157, 5.824], [1.647, 2.975, 7.622], [6.047, 0.08, 6.257], [4.163, 6.705, 12.682], [5.942, 1.275, 8.594], [7.424, 3.166, 11.314], [10.173, 9.781, 5.999], [5.81, 10.443, 9.499], [8.738, 3.546, 5.839], [4.886, 0.457, 10.743], [0.667, 8.96, 8.564], [5.982, 2.714, 11.99], [0.89, 8.938, 12.667], [4.047, 1.18, 13.123], [5.55, 6.958, 19.202], [2.104, 4.551, 22.055], [9.101, 4.545, 22.061], [0.352, 0.41, 21.764], [0.358, 7.134, 23.156], [7.462, 8.081, 19.319], [5.67, 9.467, 19.871], [7.356, 5.66, 21.776], [9.005, 0.526, 17.978], [7.356, 0.411, 21.77], [5.607, 5.991, 23.587], [0.337, 3.131, 21.572], [3.854, 1.882, 23.156], [5.794, 8.498, 14.962], [2.102, 0.742, 23.573], [0.439, 10.355, 18.409], [5.601, 3.179, 23.541], [2.226, 9.542, 19.963], [2.113, 8.434, 23.52], [3.872, 8.384, 21.568], [0.349, 1.883, 23.155], [1.479, 5.779, 15.577], [3.862, 7.136, 23.156], [8.075, 1.608, 16.461], [9.108, 8.432, 23.533], [0.51, 4.819, 17.824], [2.108, 5.995, 23.579], [2.096, 3.181, 23.522], [5.608, 9.796, 22.052], [0.305, 8.502, 19.361], [9.104, 0.736, 23.581], [3.857, 0.411, 21.761], [5.612, 8.433, 23.531], [7.455, 3.204, 19.449], [5.701, 0.195, 18.172], [5.607, 4.546, 22.064], [4.27, 1.525, 18.742], [3.744, 3.352, 19.428], [2.154, 4.535, 19.988], [5.731, 5.658, 17.337], [5.599, 0.736, 23.579], [9.452, 2.255, 18.843], [2.127, 7.196, 18.9], [7.352, 1.882, 23.163], [7.148, 1.292, 19.035], [9.103, 9.796, 22.054], [9.055, 4.271, 16.408], [9.111, 5.989, 23.585], [3.862, 3.132, 21.575], [3.914, 9.47, 17.968], [3.86, 5.658, 21.771], [2.398, 0.449, 18.421], [5.423, 0.266, 16.18], [5.612, 4.071, 19.937], [10.3, 0.007, 15.952], [9.095, 3.18, 23.539], [7.35, 3.129, 21.578], [2.106, 9.8, 22.048], [9.003, 9.614, 19.839], [0.354, 5.657, 21.77], [3.919, 8.093, 19.446], [1.886, 2.202, 19.201], [0.365, 3.557, 19.469], [9.038, 4.417, 19.974], [9.28, 7.108, 19.362], [7.464, 9.51, 17.709], [2.388, 5.901, 17.307], [6.858, 3.839, 17.617], [0.352, 8.382, 21.57], [7.36, 7.136, 23.163], [9.368, 6.243, 17.24], [7.362, 8.381, 21.573], [7.213, 10.207, 15.084], [8.243, 8.83, 14.168], [7.477, 6.715, 14.062], [7.475, 6.704, 17.686], [0.007, 3.825, 16.549], [0.641, 2.506, 16.344], [3.842, 4.526, 17.756], [0.79, 7.107, 13.94], [2.337, 0.514, 16.43], [3.336, 7.591, 13.75], [6.312, 5.628, 15.495], [7.962, 3.192, 16.632], [9.339, 6.83, 15.383], [1.647, 8.562, 15.514], [0.448, 9.094, 16.313], [10.476, 8.036, 17.379], [2.583, 1.674, 13.104], [4.062, 6.953, 16.871], [3.831, 8.949, 15.5], [1.491, 1.363, 14.09]]}, "structure_after_r2SCAN": {"cell_angstrom": [10.5, 10.5, 29.0], "elements": "O O O O O O Si Si Si O O O Si O Si Si Si Si O O O O O Si O O O Si O O Si O O O Si O O O Si O O Si O O O O O Si Si O Si O O O O O Si O O Si O Si O Si Si Si O O Si O O O O Hf Hf O Hf Hf O O Hf O O O Hf O O O O O O O Hf O Hf O O O O O Hf Hf O O O Hf Hf Hf O Hf O Hf O O O Hf O Hf O O O O O Hf O O O O O Hf O O Hf O Hf O O O Hf O O Hf Hf O Ce O Ce O Be O O Ce O O O Be O O Be O Be O Ce O", "tags": "11001100000011010001100001110101101101101100000100001011100001010101011112222112122221212122212121222122211211112112121221211112221211111111221211111111111111111111", "positions_angstrom": [[9.554, 6.251, 12.811], [2.99, 4.948, 10.35], [2.245, 6.961, 6.199], [9.739, 0.756, 5.413], [0.957, 1.021, 11.326], [7.266, 9.978, 10.144], [4.377, 3.445, 6.981], [8.325, 4.834, 6.761], [2.793, 5.748, 7.128], [3.972, 4.904, 6.348], [1.731, 2.239, 9.051], [9.006, 8.667, 5.74], [5.387, 1.231, 12.124], [5.914, 6.756, 12.688], [6.05, 4.673, 8.989], [7.94, 0.279, 11.369], [5.438, 9.182, 6.817], [8.047, 7.608, 6.538], [8.058, 1.578, 7.183], [2.426, 2.947, 11.778], [3.785, 7.273, 11.13], [2.16, 9.079, 7.95], [0.265, 2.458, 6.989], [9.608, 6.411, 8.772], [4.755, 3.789, 8.541], [7.081, 3.922, 9.943], [3.646, 5.26, 12.841], [0.375, 10.002, 11.542], [3.973, 8.956, 6.142], [8.508, 4.152, 12.112], [6.451, 1.424, 7.061], [8.241, 1.8, 10.946], [1.09, 5.255, 12.251], [10.213, 9.863, 7.62], [9.912, 5.031, 11.63], [0.092, 3.603, 10.766], [1.187, 9.284, 5.542], [5.489, 5.968, 9.736], [1.246, 1.376, 15.509], [9.506, 5.06, 7.874], [9.564, 5.962, 10.311], [2.541, 4.617, 11.854], [5.422, 9.258, 8.46], [1.712, 4.614, 7.599], [3.032, 2.526, 6.867], [6.487, 8.022, 6.411], [5.645, 2.652, 6.349], [3.894, 6.229, 9.9], [9.346, 2.083, 6.323], [3.34, 6.514, 8.44], [2.411, 8.58, 6.414], [6.914, 4.845, 7.608], [6.781, 0.368, 12.598], [8.411, 7.38, 8.146], [0.534, 9.389, 10.074], [9.283, 10.118, 11.875], [1.195, 2.453, 10.614], [0.404, 7.352, 8.543], [8.251, 6.157, 5.824], [1.647, 2.975, 7.622], [6.047, 0.08, 6.257], [4.316, 6.792, 12.634], [5.942, 1.275, 8.594], [7.49, 3.196, 11.296], [10.173, 9.781, 5.999], [5.845, 10.436, 9.485], [8.738, 3.546, 5.839], [4.947, 0.448, 10.75], [0.667, 8.96, 8.564], [6.063, 2.728, 12.001], [1.008, 9.043, 12.647], [4.137, 1.191, 13.111], [5.888, 7.283, 19.12], [2.446, 4.888, 21.887], [9.443, 4.882, 21.893], [0.694, 0.747, 21.595], [0.699, 7.472, 22.988], [7.776, 8.408, 19.178], [5.98, 9.8, 19.703], [7.697, 5.998, 21.608], [9.333, 0.817, 17.848], [7.697, 0.748, 21.602], [5.948, 6.328, 23.419], [0.678, 3.469, 21.404], [4.195, 2.219, 22.988], [6.033, 8.743, 14.841], [2.444, 1.079, 23.405], [0.78, 10.642, 18.277], [5.943, 3.516, 23.372], [2.59, 9.874, 19.802], [2.454, 8.772, 23.351], [4.213, 8.721, 21.4], [0.69, 2.22, 22.987], [1.825, 5.944, 15.47], [4.204, 7.474, 22.987], [8.385, 1.902, 16.343], [9.45, 8.769, 23.365], [0.822, 5.111, 17.698], [2.45, 6.332, 23.411], [2.438, 3.519, 23.354], [5.949, 10.134, 21.883], [0.641, 8.796, 19.216], [9.446, 1.074, 23.413], [4.198, 0.748, 21.593], [5.954, 8.77, 23.363], [7.805, 3.495, 19.301], [6.02, 0.525, 18.007], [5.949, 4.883, 21.896], [4.592, 1.85, 18.542], [4.081, 3.65, 19.28], [2.489, 4.85, 19.818], [6.031, 5.93, 17.293], [5.94, 1.074, 23.411], [9.77, 2.531, 18.751], [2.409, 7.521, 18.78], [7.693, 2.22, 22.995], [7.46, 1.594, 18.902], [9.445, 10.133, 21.886], [9.369, 4.549, 16.272], [9.452, 6.326, 23.417], [4.203, 3.47, 21.407], [4.239, 9.798, 17.782], [4.201, 5.996, 21.603], [2.728, 0.758, 18.251], [5.748, 0.573, 16.008], [5.948, 4.416, 19.759], [10.538, 0.237, 15.866], [9.436, 3.517, 23.371], [7.691, 3.467, 21.41], [2.447, 10.138, 21.88], [9.322, 9.944, 19.682], [0.695, 5.995, 21.602], [4.24, 8.417, 19.258], [2.228, 2.5, 19.067], [0.7, 3.836, 19.317], [9.378, 4.742, 19.796], [9.582, 7.427, 19.265], [7.773, 9.82, 17.545], [2.699, 6.184, 17.202], [7.19, 4.129, 17.486], [0.693, 8.719, 21.402], [7.701, 7.474, 22.994], [9.656, 6.504, 17.17], [7.703, 8.718, 21.405], [7.517, 10.45, 14.997], [8.516, 8.984, 14.151], [7.661, 6.942, 13.967], [7.775, 7.017, 17.554], [0.325, 4.117, 16.41], [0.89, 2.744, 16.279], [4.151, 4.813, 17.614], [0.962, 7.202, 13.886], [2.599, 0.776, 16.26], [3.561, 7.741, 13.694], [6.531, 5.884, 15.439], [8.274, 3.471, 16.488], [9.687, 7.043, 15.29], [1.917, 8.758, 15.448], [0.701, 9.327, 16.19], [10.72, 8.31, 17.266], [2.705, 1.772, 13.007], [4.365, 7.286, 16.866], [4.065, 9.196, 15.338], [1.584, 1.572, 13.974]]}, "run_times": ["melt and quench of 2 cells with the learned potential PET-MAD, 64 runs (164 atoms): 2,115 to 5,025 s each on 4 vCPUs (AMD EPYC, Intel Xeon).", "r²SCAN relaxation, 128 runs (164 atoms): 393 to 2,494 s each on 16 vCPUs (AMD EPYC, Intel Xeon).", "HSE06 single point, 4 runs (164 atoms): 397 to 763 s each on 16 vCPUs (AMD EPYC)."]}